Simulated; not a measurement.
{"formula": "V5O9", "space_group": "P-1", "property": "the band gap in the modified Becke–Johnson potential, a semilocal stand-in for a hybrid", "method": {"name": "the mBJ potential, starting from the crystal as relaxed in r²SCAN+U (U = 1 eV on V)", "program": "VASP 6.6.1", "run_in": "mBJ", "in_general": "Tran and Blaha's potential (2009) is made for gaps. It is self-consistent on the ground state's structure and magnetic order, without spin–orbit coupling. In our tests against measured gaps, it erred by 0.2 eV without bias for 29 common s–p semiconductors, where r²SCAN was 0.55 too low. mBJ averaged 0.7 too low for wide-gap insulators, 0.4 for empty d shells and 1.3 for copper(I). Open d shells can be far off. VASP gives the potential and its levels, and our own scripts find the band edges.", "caveats": ["The authors of mBJ fitted its two parameters to the measured band gaps of 23 solids, and this crystal may have been among them."]}, "caution": "Some of these results are doubtful; see the notes after them.", "values": {"band_gap_in_mBJ_in_eV": 0.36, "excess_of_the_least_direct_gap_over_the_band_gap_in_mBJ_in_eV": 0.03}, "structure": {"cell": {"a": 5.5, "b": 6.962, "c": 8.405, "alpha": 70.55, "beta": 74.75, "gamma": 71.83}, "sites": [["V", "1a", 0, 0, 0], ["V", "1c", 0, 0.5, 0], ["V", "2i", 0.2659, 0.1832, 0.5754], ["V", "2i", 0.2781, 0.6776, 0.5833], ["V", "2i", 0.3599, 0.6634, 0.1962], ["V", "2i", 0.3594, 0.1449, 0.2125], ["O", "2i", 0.0281, 0.688, 0.756], ["O", "2i", 0.0636, 0.7022, 0.4194], ["O", "2i", 0.0907, 0.696, 0.0789], ["O", "2i", 0.2526, 0.9631, 0.136], ["O", "2i", 0.2873, 0.9961, 0.7942], ["O", "2i", 0.3113, 0.9643, 0.4647], ["O", "2i", 0.3718, 0.3498, 0.9772], ["O", "2i", 0.4087, 0.3488, 0.3269], ["O", "2i", 0.419, 0.3679, 0.633]], "relaxed_in": "r²SCAN+U (U = 1 eV on V)", "starting_structure": "a measured one from the Crystallography Open Database"}, "notes_on_the_results": {"notes": ["Band gap in mBJ, by VASP, on the structure and in the magnetic order that r²SCAN+U gave: 0.36 eV, indirect, from the zone-boundary point k = (0.5, 0.5, 0.5) to the zone-boundary point k = (0.5, 0.5, 0). Both edges belong to the majority spin. The least direct gap within one spin is 0.39 eV, at the zone-boundary point k = (0.5, 0.5, 0). It has no U, but was started by a run in r²SCAN with one, in the ground state's filling of the d orbitals, and ended with markedly different occupations. Here k is in the reciprocal axes of the conventional cell.", "The potential's strength c, which follows from the cell's mean of |∇ρ|/ρ, is 1.43. Becke and Johnson's own potential has c = 1.", "Band gap in r²SCAN+U itself, by our DFT code in the ground state: none, or under 0.05 eV, as the valence and conduction bands touch or nearly do.", "Moments within atomic spheres in mBJ: V 0.76 to 1.46 μB (r²SCAN+U has 0.87 to 1.42).", "On an open d shell mBJ can also open a false gap: it gave us 0.8 eV for CrO₂, which is a half-metal."], "on_the_method": {"caveats": ["The run that gave this gap has no U, but was started by a run in r²SCAN with one, in the ground state's filling of the d orbitals, and ended with markedly different occupations."]}}, "run_times": {"this_calculation": ["VASP, mBJ ground state and band-edge search, including its r²SCAN+U start (28 atoms, 90 k-points, spin-polarised): 3.4 h on 16 vCPUs (AMD EPYC)."]}}